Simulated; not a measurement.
{"formula": "BaCaAu2Zn2", "space_group": "P-3m1", "property": "Bader charges", "method": {"name": "r²SCAN, with Bader's analysis of the density", "program": "our DFT code", "known_error": "In our tests on over 100 crystals, our DFT code's and VASP's mean charges of an element differed by 0.01 e in the median, and by about 0.3 e at most, in perchlorates, where our DFT code's match a calculation with all the electrons."}, "notes": ["A Bader charge is not an oxidation state: in a salt it's usually smaller, and in an alloy it also counts how the atoms share the space.", "Our own script averages the atoms' charges, and gives any maximum of the density on a bond between two like atoms of a non-metal or metalloid to those atoms.", "Electrons between the atoms, as in an electride, count as an atom's unless the density has a maximum there.", "The values leave out spin–orbit coupling."], "values": {"mean_charges_e": {"Ba": 1.29, "Ca": 1.4, "Au": -1.28, "Zn": -0.06}, "mean_basin_volumes_Å3": {"Ba": 28.9, "Ca": 13.4, "Au": 32.3, "Zn": 20.4}}, "structure": {"cell": {"a": 4.59, "c": 8.099}, "sites": [["Ba", "1a", 0, 0, 0], ["Ca", "1b", 0, 0, 0.5], ["Au", "2d", "1/3", "2/3", 0.2946], ["Zn", "2d", "1/3", "2/3", 0.7033]], "relaxed_in": "r²SCAN", "starting_structure": "a calculated one from the Alexandria database"}, "ground_state": {"method": "r²SCAN", "program": "our DFT code", "energy_above_hull_meV_per_atom": 1, "magnetic_order": "none"}, "run_times": {"this_property": ["Our DFT code, r²SCAN single point with Bader charges (6 atoms, 726 k-points): 17 s on 4 vCPUs (AMD EPYC)."]}}